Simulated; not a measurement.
{"subject": "Diffusion of one Mo adatom on Mo(110) with Co in a quarter of its top layer", "series": ["Adatoms on Mo(110) with Co in a quarter of its top layer, in which the adatom changes", "Mo adatoms on Mo(110), with a solute in a quarter of its top layer, in which the solute changes"], "substrate": "The cell has Co₄Mo₆₀ and one adatom, in 10.84 × 10.84 Å at 109°, and is 22.1 Å high. It was cut from the bcc crystal (a = 3.130 Å in PBEsol), with close-packed rows along x, and its lowest 32 atoms are held. The added element's arrangement is a chosen model, p(2×2), and wasn't compared with others, such as mixed, clustered or misfitted ones. In PBEsol the slab's moments of over 0.3 μB are all parallel. The clean slab was relaxed in each semilocal method, also from one random shake, which found nothing lower by over 0.02 eV. No other reconstruction was tried, whatever the real face does.", "method": {"PBEsol": "Plane-wave PAW in the DFT code, with a cutoff of 420 eV (the middle of a smooth one), 3 × 3 k-points centred on Γ, Gaussian smearing of 0.15 eV extrapolated to zero, and a dipole correction. Spin is collinear, with a free moment. Each site and saddle is converged to 0.03 eV/Å on DFT's own forces, and each saddle's DFT curvature along its path is negative or nearly zero, unless a doubt says otherwise. Forces had an SCF tolerance of 1e-6 eV an atom, which is looser than the default. Each energy had the default, and the program's search for lower electronic states. In a magnetic slab that search keeps the order of the slab's moments.", "r²SCAN+rVV10": "Converged in the same way at its own lattice constant (+0.4%), with a cutoff of 510 eV. Its points began at PBEsol's, and it had no search of its own for other sites or paths.", "RPBE": "Converged in the same way at its own lattice constant (+1.4%), with a cutoff of 420 eV. Its points began at PBEsol's, and it had no search of its own for other sites or paths.", "search": "The learned potential PET-OMat-S v1.0.0, corrected to this case's 25 PBEsol points, proposed the structures. From 13 unlike places it found 2 sites and traced 5 paths between sites, and 3 exchanges with one surface atom, of which DFT followed the lowest if it came within about 0.6 eV of the hops. Every energy here is DFT's, but which sites a saddle joins, and the stability of each point in other directions, rest on that corrected potential.", "left_out": "The energies have no zero-point or thermal part, and no spin–orbit coupling. The cell is neutral, and the surface has no defects but those named."}, "known_errors": ["No measurement on a strained, capped, alloyed or partly covered metal was compared. Against 87 measured barriers on flat faces, mostly of metals, r²SCAN+rVV10's median error is 26% (0.08 eV), more often too high than too low, which misses our mark of 20%. Between cases that share an adatom or a substrate and differ by over 0.1 eV, it has the right order in 169 of 186 pairs, with a mean error of 47% of the mean difference. The measurements have errors too, and those of different laboratories sometimes differ severalfold. On the 67 that all three have, the median errors are 25% in r²SCAN+rVV10, 26% in PBEsol and 19% in RPBE.", "Against 26 measured adsorption energies of metal atoms, nearly all on metals, r²SCAN+rVV10's median error is 26% (0.53 eV; always guessing the measured median gives 15%), and it binds too strongly in 21. That misses our mark of 10%.", "A harder search from other starts, begun on another potential, was made for 24 random cases of this sort. It changed none of 31 barriers by over 0.03 eV, and 2 more had a value in only one of the searches. Rearranged structures are only met by chance, and it met one over 0.1 eV below the usual search's lowest in 1 of those cases. In one its lowest site was 1.6 eV (20%) higher.", "In 15 random cases on flat metals, two more layers with a finer k-mesh and more vacuum changed barriers by a mean of 0.01 eV (2% of their mean size) and at most 0.03 eV, and adsorption energies by a mean of 0.04 eV (1% or less of their mean size) and at most 0.14 eV. In 1 case the larger cell gave no barrier. In one more the two cells' lowest sites were unlike structures, 2.8 eV apart.", "In 11 random cases on flat metals, a wider cell changed barriers by a mean of 0.01 eV (3% of their mean size) and at most 0.07 eV, and adsorption energies by a mean of 0.04 eV (1% of their mean size) and at most 0.11 eV. In one more the two cells' lowest sites were unlike structures, 1.1 eV apart."], "meanings": "An adsorption energy is from the clean slab and the free atom, and is negative where the atom binds. A barrier for hopping is the highest saddle on the lowest route that was found from the adatom's lowest site to a copy of it, less that site's energy. A structure counts as rearranged, and not as a site, if an atom of the slab has left its place, or if the adatom lies over 2 Å below where it would touch the slab from above (by covalent radii). In an exchange the adatom takes a surface atom's place, and that atom becomes the adatom. Its barrier also counts from the lowest site.", "energies_eV": {"barrier for hopping, in the easiest direction": {"PBEsol": 1.204, "r²SCAN+rVV10": 0.791, "RPBE": 0.893}, "barrier for exchange with a surface atom": {"PBEsol": 0.811, "r²SCAN+rVV10": 1.307, "RPBE": 1.02}, "adsorption energy": {"PBEsol": -6.252, "r²SCAN+rVV10": -4.859, "RPBE": -4.79}}, "agreement_between_methods": ["The barrier for hopping spans 0.413 eV among these 3 methods, or 43% of their mean size.", "The adsorption energy spans 1.462 eV among these 3 methods, or 28% of their mean size.", "Of the easiest hop and exchange, the easiest hop is lower in r²SCAN+rVV10 and RPBE, while exchange is lower in PBEsol.", "They agree on the sign of each energy that more than one of them gives."], "rates_per_second": {"about": "At 25, 100, 250 and 400 °C, for crossing one copy of that saddle from the site that its barrier counts from, by transition-state theory with no tunnelling or recrossing. Every method takes PBEsol's prefactors, which treat the adatom alone, on a held slab, as a quantum harmonic oscillator. The prefactors haven't been checked against measurements, and an error of 0.1 eV in a barrier changes a rate 49-fold at 25 °C and 5.6-fold at 400 °C.", "hopping, in the easiest direction": {"prefactor": "2.9e12, 2.9e12, 2.9e12, 2.9e12 (from vibrations of 3.1, 4.1 and 6.1 THz at the site, and 3.8 and 7.1 THz across the saddle)", "PBEsol": "1.3e-8, 1.6e-4, 7.3e0, 2.8e3", "r²SCAN+rVV10": "1.2e-1, 6.0e1, 7.0e4, 3.5e6", "RPBE": "2.3e-3, 2.5e0, 7.3e3, 6.0e5", "fastest_over_slowest": "9.6e6, 3.8e5, 9.5e3, 1.2e3"}, "exchange with a surface atom": {"prefactor": "2.9e12, 2.9e12, 2.9e12, 2.9e12 (assumed to be that for hopping in the easiest direction, so these rates may be tenfold off or more)", "PBEsol": "5.7e-2, 3.2e1, 4.5e4, 2.5e6", "r²SCAN+rVV10": "2.3e-10, 6.5e-6, 7.5e-1, 4.8e2", "RPBE": "1.7e-5, 4.9e-2, 4.3e2, 6.7e4", "fastest_over_slowest": "2.4e8, 5.0e6, 6.0e4, 5.2e3"}}, "routes_in_PBEsol": {"barrier for hopping, in the easiest direction": "Routes of this height span the whole plane. On the corrected potential one of them has 2 moves, of 3.3 and 2.2 Å, and advances by (1.8, -5.1) Å.", "barrier for exchange with a surface atom": "On the corrected potential the Mo atom that is pushed out ends 4.4 Å from where the adatom was."}, "sites_and_saddles_in_PBEsol": {"lowest site": {"place": "0.2 Å from a long bridge (the lattice's own site)", "nearest_neighbours_A": "1 Co at 2.25, 1 Mo at 2.47, 2 Mo at 2.55", "height_over_the_clean_slab's_outermost_atom_A": 1.41, "most_displaced_atom_of_the_slab": "Co, by 0.31 Å", "adatom's_Bader_charge_e": 0.0, "adatom's_Hirshfeld_moment_muB_along_the_top_layer's": -0.03, "change_in_the_work_function_eV": -0.27, "atoms_around_the_adatom_A": "Mo 0.00 0.00 0.00; Co -0.95 -1.34 -1.54; Mo 1.17 1.65 -1.41; Mo 1.89 -1.04 -1.36; Mo -1.61 1.43 -1.36; Mo 0.13 0.18 -3.47; Mo 0.14 -3.64 -1.41; Mo -3.48 -1.08 -1.41"}, "saddle of the hop": {"energy_over_the_lowest_site_eV": 1.204, "place": "a short bridge", "nearest_neighbours_A": "1 Mo at 2.25, 1 Mo at 2.34", "height_over_the_clean_slab's_outermost_atom_A": 1.78, "most_displaced_atom_of_the_slab": "Mo, by 0.15 Å", "adatom's_Bader_charge_e": -0.03, "adatom's_Hirshfeld_moment_muB_along_the_top_layer's": 0.02, "change_in_the_work_function_eV": -0.28, "adatom's_rough_share_of_the_motion_along_the_path": 0.92, "atoms_around_the_adatom_A": "Mo 0.00 0.00 0.00; Mo 0.44 -1.35 -1.74; Mo -0.45 1.42 -1.80; Mo 2.19 1.20 -1.68; Co -2.22 -1.21 -1.88; Mo -3.14 1.30 -1.74; Co 3.22 -1.26 -1.96; Mo 1.38 0.03 -3.86; Mo -1.34 0.00 -3.91"}, "saddle of the exchange": {"energy_over_the_lowest_site_eV": 0.811, "nearest_neighbours_A": "1 Co at 2.22, 1 Mo at 2.27, 1 Mo at 2.54", "height_over_the_clean_slab's_outermost_atom_A": 0.5, "most_displaced_atom_of_the_slab": "Mo, by 1.19 Å, with its neighbours 1 Co at 2.23, 1 Mo at 2.27, 1 Mo at 2.56 Å", "adatom's_Bader_charge_e": 0.0, "adatom's_Hirshfeld_moment_muB_along_the_top_layer's": 0.0, "change_in_the_work_function_eV": 0.04, "adatom's_rough_share_of_the_motion_along_the_path": 0.18, "atoms_around_the_adatom_A": "Mo 0.00 0.00 0.00; Co -0.40 2.08 -0.68; Mo 0.96 -2.05 -0.12; Mo -2.21 -1.14 -0.49; Mo 1.35 0.27 -2.51; Mo 2.33 1.63 -0.49; Mo -1.30 0.24 -2.58; Mo -3.00 1.41 -0.47; Mo 3.23 -0.91 -0.49; Mo -0.40 -2.33 -2.57; Mo -1.31 -3.68 -0.50; Mo 0.55 2.85 -2.68; Mo 2.28 -2.29 -2.59"}, "other site 1": {"energy_over_the_lowest_site_eV": 0.345, "place": "0.2 Å from a threefold site", "nearest_neighbours_A": "2 Mo at 2.32", "height_over_the_clean_slab's_outermost_atom_A": 1.71, "most_displaced_atom_of_the_slab": "Co, by 0.08 Å", "adatom's_Bader_charge_e": 0.01, "adatom's_Hirshfeld_moment_muB_along_the_top_layer's": -0.05, "change_in_the_work_function_eV": -0.31, "atoms_around_the_adatom_A": "Mo 0.00 0.00 0.00; Mo 0.49 1.54 -1.66; Mo -1.29 -0.97 -1.66; Co 1.44 -1.02 -1.83; Mo -2.22 1.57 -1.66; Mo -0.38 0.27 -3.83; Mo 3.21 1.55 -1.72; Mo -0.39 -3.55 -1.72"}}, "clean_surface": {"work_function_eV": {"PBEsol": 4.54, "r²SCAN+rVV10": 4.56, "RPBE": 4.27}, "top_layer's_d_band_centre_from_the_Fermi_level_eV": {"PBEsol": {"Co": -1.23, "Mo": -0.23}}, "largest_Hirshfeld_moment_of_an_atom_muB": {"PBEsol": 1.07, "r²SCAN+rVV10": 1.86, "RPBE": 1.45}}, "free_atom": {"moment_muB": {"PBEsol": 6.0, "r²SCAN+rVV10": 6.0, "RPBE": 6.0}}, "run_times": ["r²SCAN+rVV10 relaxation of a bulk metal in the DFT code (1 atoms): 9 s on 8 vCPUs (AMD EPYC).", "r²SCAN+rVV10 relaxation of a clean slab (64 atoms): 568 s on 16 vCPUs (AMD EPYC).", "PBEsol relaxation of a bulk metal in the DFT code (1 atoms): 7 s on 8 vCPUs (AMD EPYC).", "PBEsol relaxation of a clean slab, 2 runs (64 atoms): 47 to 520 s each on 16 vCPUs (AMD EPYC).", "search for sites and paths on the learned potential PET-OMat-S v1.0.0 (65 atoms): 159 s on 8 vCPUs (Intel Xeon).", "PBEsol single points that steer the search in the DFT code, 8 runs (65 atoms): 147 to 340 s each on 16 vCPUs (AMD EPYC).", "search for sites and paths on the learned potential PET-OMat-S v1.0.0, corrected to the DFT points so far, 3 runs (65 atoms): 150 to 824 s each on 8 vCPUs (AMD EPYC, Intel Xeon).", "PBEsol points that settle a minimum, and its search for lower states, in the DFT code, 2 runs (65 atoms): 558 to 589 s each on 16 vCPUs (AMD EPYC).", "PBEsol points that settle a saddle, and its search for lower states, in the DFT code, 2 runs (65 atoms): 477 to 945 s each on 16 vCPUs (AMD EPYC).", "PBEsol single point of a clean slab, with the search for lower states, in the DFT code (64 atoms): 553 s on 16 vCPUs (AMD EPYC).", "PBEsol states of a free atom in the DFT code (1 atoms): 10 s on 8 vCPUs (AMD EPYC).", "PBEsol single points for the adatom's vibrations in the DFT code, 2 runs (65 atoms): 271 to 331 s each on 16 vCPUs (AMD EPYC).", "r²SCAN+rVV10 single point of a clean slab, with the search for lower states, in the DFT code (64 atoms): 442 s on 16 vCPUs (AMD EPYC).", "r²SCAN+rVV10 states of a free atom in the DFT code (1 atoms): 32 s on 8 vCPUs (AMD EPYC).", "r²SCAN+rVV10 points that settle a minimum, and its search for lower states, in the DFT code (65 atoms): 1,332 s on 16 vCPUs (AMD EPYC).", "r²SCAN+rVV10 points that settle a saddle, and its search for lower states, in the DFT code, 2 runs (65 atoms): 1,782 to 4,596 s each on 16 vCPUs (AMD EPYC).", "RPBE relaxation of a bulk metal in the DFT code (1 atoms): 7 s on 8 vCPUs (AMD EPYC).", "RPBE relaxation of a clean slab, 2 runs (64 atoms): 39 to 566 s each on 16 vCPUs (AMD EPYC).", "RPBE single point of a clean slab, with the search for lower states, in the DFT code (64 atoms): 511 s on 16 vCPUs (AMD EPYC).", "RPBE states of a free atom in the DFT code (1 atoms): 9 s on 8 vCPUs (AMD EPYC).", "RPBE points that settle a minimum, and its search for lower states, in the DFT code (65 atoms): 898 s on 16 vCPUs (AMD EPYC).", "RPBE points that settle a saddle, and its search for lower states, in the DFT code, 2 runs (65 atoms): 758 to 1,079 s each on 16 vCPUs (AMD EPYC)."]}